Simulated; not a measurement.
{"formula": "KTl5Br6", "space_group": "C2/m", "property": "spin–orbit splittings at the band edges", "method": {"name": "r²SCAN with spin–orbit coupling", "program": "dft", "known_error": "In our tests on 11 semiconductors with no atom heavier than tellurium, r²SCAN's split-off energies were typically 5% under the measured ones (in Carrier and Wei, arXiv:cond-mat/0403409), while its gaps are usually too narrow, and its spin splittings have had only one test against measurement (Sakano et al., arXiv:1205.3005)."}, "notes": ["The bands, and so the gap, were made self-consistent with spin–orbit coupling, with no atom moved.", "The crystal has an inversion, which with time reversal keeps every level twofold, so no band's spins are split.", "Coordinates of k are in the reciprocal axes of the conventional cell.", "The remaining notes are on the crystal's structure and ground state.", "Without spin–orbit coupling, the gap in r²SCAN+rVV10 of a halide of Tl or Pb is typically about 10% too narrow.", "With spin–orbit coupling a gap in r²SCAN+rVV10 is usually too narrow, so it needn't be nearer the real one than the gap without."], "values": {"r²SCAN_gap_without_the_coupling_eV": 2.82, "r²SCAN_gap_with_the_coupling_eV": 2.55, "valence_top_at": "zone-boundary point k = (0, 1, 0)", "conduction_bottom_at": "zone-boundary point k = (0.5, 0.5, −0.5)", "valence_spin_splitting_meV": 0, "valence_spin_splitting_coefficient_α_eV_Å": 0, "conduction_spin_splitting_meV": 0, "conduction_spin_splitting_coefficient_α_eV_Å": 0}, "structure": {"cell": {"a": 8.081, "b": 13.973, "c": 8.071, "beta": 109.43}, "sites": [["K", "2a", 0, 0, 0], ["Tl", "2d", 0, 0.5, 0.5], ["Tl", "4g", 0, 0.3341, 0], ["Tl", "4h", 0, 0.1684, 0.5], ["Br", "4i", 0.2439, 0, 0.7492], ["Br", "8j", 0.2455, 0.1642, 0.2455]], "relaxed_in": "r²SCAN+rVV10", "starting_structure": "a calculated one from the Alexandria database"}, "ground_state": {"method": "r²SCAN+rVV10", "program": "dft", "energy_above_hull_meV_per_atom": 28, "magnetic_order": "none"}, "notes_on_the_results": {"notes": ["Without the coupling, neither edge is a threefold level that lies clear of the other bands, so no split-off energy is given."]}, "run_times": {"this_property": ["r²SCAN single point, 2 runs (12 atoms): 5 s (3×3×3 k-mesh) and 12 s (96 k-points) on 4 vCPUs (AMD EPYC).", "r²SCAN single point with band energies, 2 runs (12 atoms, 3×3×3 k-mesh): 8 s (bands at 75 k-points) and 9 s (bands at 63 k-points) on 16 vCPUs.", "r²SCAN+SOC single point with band energies (12 atoms, 3×3×3 k-mesh, with a search for the band edges): 8.2 min on 16 vCPUs (Intel Xeon).", "Together these used 2.3 vCPU-hours."]}}